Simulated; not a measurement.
{"material": "Ti(0001) on Ti-ended Ti₂AlC(0001) (211 MAX structure)", "family": "metal films on ceramics with which they would react", "design": {"metal": "Ti(0001)", "substrate": "Ti2AlC(0001):Ti"}, "interface": "Ti(0001) on Ti-ended Ti₂AlC(0001) (211 MAX structure)", "metal_structure": "hcp", "model": "A clean film on a clean face, at 0 K. It is strained to a common cell with at least six of its atoms to a layer, and never to a smaller one or a multiple of that, even where the two lattices match, so it usually meets the face at many different sites. The work of adhesion is the work to part them, or twice the metal's surface energy if that is less. The contact angle follows from it by the Young–Dupré equation.", "method": "r²SCAN+rVV10 with PAW at 450 eV, in the DFT code. The learned potential PET-MAD searched for the face's reconstruction and the film's placing, and DFT relaxed the lowest that it found, with the ceramic's lower half held and the film's outer layers rigid. There is no dipole correction. Each material's crystal and surface energy, and an insulator's band edges, were calculated once beforehand, and aren't among this design's timed runs.", "check_against_measurements": {"summary": "This method failed its check. On 45 pairs that would react, changes in the work of adhesion were 1.3 J/m² from those of liquid drops, mostly read at second hand, where 0.45 was allowed and predicting none gives 0.94. Under half of the large changes had the right sign. The drops' works were divided by 0.78, for temperature. A real drop lies on the products of its reaction, while this film lies on the unreacted crystal. The angle was not scored, and the height and any barrier are unchecked.", "properties": {}}, "warnings": ["This face's ending names its highest atoms, or an ionic crystal's highest cation, which needn't make up its whole outer plane."], "caution": "Some of these results are doubtful; see the notes after them.", "work_of_adhesion_J_per_m2": 4.22, "work_to_part_J_per_m2": 4.22, "work_to_part_before_sides_relax_J_per_m2": 4.3, "work_to_part_by_PET_MAD_J_per_m2": 4.02, "given_back_as_sides_relax_J_per_m2": {"film": 0.06, "ceramic": 0.02}, "contact_angle_degrees": 41, "metal_surface_energy_J_per_m2": 2.4, "ceramic_surface_energy_mean_of_both_faces_J_per_m2": 2.33, "first_layer_above_highest_ceramic_atom_angstrom": 2.52, "first_layer_to_nearest_ceramic_atom": {"Ti–Al": {"least_angstrom": 7.19, "mean_angstrom": 7.21, "film_atoms": 7, "film_atoms_near_the_least": 7, "near_means_within_angstrom": 0.35}, "Ti–Ti": {"least_angstrom": 2.65, "mean_angstrom": 2.79, "film_atoms": 7, "film_atoms_near_the_least": 7, "near_means_within_angstrom": 0.35}, "Ti–C": {"least_angstrom": 3.69, "mean_angstrom": 3.86, "film_atoms": 7, "film_atoms_near_the_least": 6, "near_means_within_angstrom": 0.35}}, "in_the_top_angstrom_of_a_cell_of_the_bare_face": "1 Ti", "area_angstrom2": 56.4, "film_principal_strains": [0.0415, 0.0415], "angle_as_laid_between_film_shortest_in_plane_bond_and_face_shortest_repeat_degrees": 21.8, "k_mesh": [4, 4, 1], "crystals": ["Ti₂AlC is indexed in P63/mmc, with a = 3.049 Å, c = 13.687 Å, as DFT relaxed it. It started from the Materials Project's entry mp-12990, which PET-MAD relaxed first."], "structure_relaxed_by_PET_MAD": {"cell_angstrom": [[1.525, -7.923, 0.0], [7.624, -2.641, 0.0], [0.0, 0.0, 31.782]], "elements": ["Al", "Al", "Al", "Al", "Al", "Al", "Al", "Ti", "Ti", "Ti", "Ti", "Ti", "Ti", "Ti", "C", "C", "C", "C", "C", "C", "C", "Ti", "Ti", "Ti", "Ti", "Ti", "Ti", "Ti", "Al", "Al", "Al", "Al", "Al", "Al", "Al", "Ti", "Ti", "Ti", "Ti", "Ti", "Ti", "Ti", "C", "C", "C", "C", "C", "C", "C", "Ti", "Ti", "Ti", "Ti", "Ti", "Ti", "Ti", "Ti", "Ti", "Ti", "Ti", "Ti", "Ti", "Ti", "Ti", "Ti", "Ti", "Ti", "Ti", "Ti", "Ti", "Ti", "Ti", "Ti", "Ti", "Ti", "Ti", "Ti", "Ti", "Ti", "Ti", "Ti", "Ti", "Ti", "Ti"], "positions_angstrom": [[4.574, -6.162, 5.5], [1.524, -6.162, 5.5], [3.049, -3.521, 5.5], [7.623, -6.162, 5.5], [1.524, -0.88, 5.5], [6.098, -3.521, 5.5], [6.098, -8.803, 5.5], [6.098, -7.042, 7.73], [3.049, -7.042, 7.73], [4.574, -4.402, 7.73], [1.524, -4.402, 7.73], [3.049, -1.761, 7.73], [7.623, -4.402, 7.73], [7.623, -9.683, 7.73], [7.623, -7.923, 8.892], [4.574, -7.923, 8.892], [6.098, -5.282, 8.892], [3.049, -5.282, 8.892], [4.574, -2.641, 8.892], [1.524, -2.641, 8.892], [7.623, -2.641, 8.892], [4.574, -6.162, 10.03], [1.525, -6.162, 10.03], [3.049, -3.521, 10.03], [7.624, -6.162, 10.03], [1.525, -0.88, 10.03], [6.099, -3.521, 10.03], [6.099, -8.803, 10.03], [6.099, -7.042, 12.305], [3.048, -7.041, 12.307], [4.576, -4.401, 12.304], [1.52, -4.402, 12.304], [3.049, -1.755, 12.305], [7.623, -4.401, 12.308], [7.62, -9.681, 12.308], [4.58, -6.165, 14.585], [1.522, -6.167, 14.587], [3.05, -3.523, 14.577], [7.624, -6.171, 14.588], [1.526, -0.879, 14.589], [6.102, -3.524, 14.588], [6.097, -8.803, 14.59], [7.623, -7.936, 15.745], [4.572, -7.916, 15.744], [6.109, -5.287, 15.737], [3.059, -5.279, 15.723], [4.564, -2.64, 15.73], [1.525, -2.653, 15.728], [9.15, -10.565, 15.738], [6.107, -7.045, 16.878], [3.036, -7.009, 16.886], [4.597, -4.39, 16.88], [1.539, -4.428, 16.886], [3.015, -1.756, 16.882], [7.653, -4.4, 16.895], [7.605, -9.722, 16.897], [15.056, -17.528, 19.526], [12.632, -15.672, 19.386], [10.29, -13.717, 19.411], [15.468, -14.485, 19.367], [13.24, -12.676, 19.427], [12.282, -18.807, 19.389], [17.593, -19.342, 19.4], [16.86, -17.794, 21.648], [14.429, -15.866, 21.641], [12.049, -14.025, 21.633], [9.62, -12.136, 21.642], [14.912, -12.861, 21.639], [13.992, -18.957, 21.648], [11.651, -17.062, 21.633], [15.112, -17.543, 23.969], [12.716, -15.657, 23.969], [10.32, -13.77, 23.969], [15.547, -14.525, 23.969], [13.151, -12.638, 23.969], [12.28, -18.675, 23.969], [17.508, -19.429, 23.969], [16.854, -17.794, 26.282], [14.458, -15.908, 26.282], [12.062, -14.022, 26.282], [9.666, -12.136, 26.282], [14.894, -12.89, 26.282], [14.022, -18.926, 26.282], [11.626, -17.04, 26.282]]}, "structure_relaxed_by_DFT": {"cell_angstrom": [[1.525, -7.923, 0.0], [7.624, -2.641, 0.0], [0.0, 0.0, 31.782]], "elements": ["Al", "Al", "Al", "Al", "Al", "Al", "Al", "Ti", "Ti", "Ti", "Ti", "Ti", "Ti", "Ti", "C", "C", "C", "C", "C", "C", "C", "Ti", "Ti", "Ti", "Ti", "Ti", "Ti", "Ti", "Al", "Al", "Al", "Al", "Al", "Al", "Al", "Ti", "Ti", "Ti", "Ti", "Ti", "Ti", "Ti", "C", "C", "C", "C", "C", "C", "C", "Ti", "Ti", "Ti", "Ti", "Ti", "Ti", "Ti", "Ti", "Ti", "Ti", "Ti", "Ti", "Ti", "Ti", "Ti", "Ti", "Ti", "Ti", "Ti", "Ti", "Ti", "Ti", "Ti", "Ti", "Ti", "Ti", "Ti", "Ti", "Ti", "Ti", "Ti", "Ti", "Ti", "Ti", "Ti"], "positions_angstrom": [[4.574, -6.162, 5.5], [1.524, -6.162, 5.5], [3.049, -3.521, 5.5], [7.623, -6.162, 5.5], [1.524, -0.88, 5.5], [6.098, -3.521, 5.5], [6.098, -8.803, 5.5], [6.098, -7.042, 7.73], [3.049, -7.042, 7.73], [4.574, -4.402, 7.73], [1.524, -4.402, 7.73], [3.049, -1.761, 7.73], [7.623, -4.402, 7.73], [7.623, -9.683, 7.73], [7.623, -7.923, 8.892], [4.574, -7.923, 8.892], [6.098, -5.282, 8.892], [3.049, -5.282, 8.892], [4.574, -2.641, 8.892], [1.524, -2.641, 8.892], [7.623, -2.641, 8.892], [4.574, -6.162, 10.03], [1.525, -6.162, 10.03], [3.049, -3.521, 10.03], [7.624, -6.162, 10.03], [1.525, -0.88, 10.03], [6.099, -3.521, 10.03], [6.099, -8.803, 10.03], [6.101, -7.04, 12.311], [3.046, -7.04, 12.31], [4.575, -4.394, 12.309], [1.529, -4.4, 12.31], [3.046, -1.76, 12.31], [7.627, -4.398, 12.311], [7.625, -9.684, 12.311], [4.574, -6.154, 14.584], [1.525, -6.161, 14.589], [3.05, -3.518, 14.591], [7.634, -6.161, 14.59], [1.523, -0.877, 14.588], [6.103, -3.518, 14.586], [6.098, -8.804, 14.589], [7.626, -7.932, 15.737], [4.569, -7.912, 15.73], [6.11, -5.276, 15.725], [3.06, -5.273, 15.739], [4.567, -2.634, 15.737], [1.526, -2.644, 15.744], [9.15, -10.561, 15.724], [6.107, -7.036, 16.853], [3.038, -7.022, 16.888], [4.605, -4.391, 16.896], [1.527, -4.422, 16.902], [3.028, -1.738, 16.893], [7.639, -4.39, 16.903], [7.617, -9.711, 16.901], [15.084, -17.537, 19.499], [12.614, -15.683, 19.4], [10.327, -13.709, 19.428], [15.496, -14.481, 19.381], [13.205, -12.724, 19.441], [12.26, -18.764, 19.402], [17.56, -19.368, 19.424], [16.885, -17.785, 21.614], [14.428, -15.858, 21.606], [12.056, -14.04, 21.61], [9.628, -12.135, 21.621], [14.907, -12.865, 21.618], [13.994, -18.972, 21.607], [11.654, -17.065, 21.61], [15.107, -17.54, 23.912], [12.711, -15.654, 23.912], [10.315, -13.768, 23.912], [15.543, -14.522, 23.912], [13.147, -12.636, 23.912], [12.276, -18.672, 23.912], [17.503, -19.427, 23.912], [16.85, -17.792, 26.225], [14.454, -15.906, 26.225], [12.058, -14.019, 26.225], [9.662, -12.133, 26.225], [14.89, -12.888, 26.225], [14.018, -18.924, 26.225], [11.622, -17.038, 26.225]]}, "notes_on_the_results": {"known_limit": "The work to part is the strained film's, while the metal's surface energy is the unstrained one. The contact angle, the cap on the work of adhesion and any interface energy therefore mix the two, and may be biased where the strain changes the film's area by over 5%, as it does in this cell. The size of that bias wasn't calculated. ", "warnings": ["By PET-MAD's energies of known phases, these two would react, by 0.04 eV an atom. This is their contact before any new phase has grown."]}, "run_times": ["search of a film's placings with PET-MAD (84 atoms): 30 s on 16 vCPUs (Intel Xeon).", "r²SCAN+rVV10 relaxation of a slab, 5 runs (28 to 84 atoms): 27 to 265 s each on 16 vCPUs (Intel Xeon)."]}